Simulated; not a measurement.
{"formula": "RuCu5Zn6", "space_group": "Immm", "property": "electric field gradients and quadrupole couplings", "method": {"name": "r²SCAN", "program": "dft", "known_error": "In our tests on 74 crystals, 83 quadrupole couplings of various elements lay typically 10% from the measured ones, and within 25% four times in five, though small ones can be far off."}, "notes": ["The gradients are for atoms at rest. Vzz is the tensor's principal value of largest size. A coupling is the size of eQVzz/h, for the isotope's tabulated quadrupole moment Q (Stone, IAEA, INDC(NDS)-0833, 2021). A site's number counts its element's sites in the structure's order."], "caution": "Some of these results are doubtful; see the notes after them.", "structure": {"cell": {"a": 4.221, "b": 5.639, "c": 12.754}, "sites": [["Ru", "2a", 0, 0, 0], ["Cu", "2d", 0.5, 0, 0.5], ["Cu", "4i", 0, 0, 0.3328], ["Cu", "4j", 0.5, 0, 0.164], ["Zn", "4h", 0, 0.245, 0.5], ["Zn", "8l", 0, 0.2507, 0.1686]], "relaxed_in": "r²SCAN", "starting_structure": "a calculated one from the Alexandria database"}, "values": {"sites": {"Ru": {"Vzz_1e21_V_per_m2": -2.72, "asymmetry": 0.61, "isotope": "101Ru", "quadrupole_coupling_size_MHz": 30.2, "highest_NQR_line_MHz": 8.53}, "Cu1": {"Vzz_1e21_V_per_m2": -4.24, "asymmetry": 0.3, "Vzz_axis": "along b (towards a neighbouring Ru)", "isotope": "63Cu", "quadrupole_coupling_size_MHz": 22.5, "highest_NQR_line_MHz": 11.4}, "Cu2": {"Vzz_1e21_V_per_m2": -0.54, "asymmetry": 0.59, "Vzz_axis": "along b (towards a neighbouring Cu)", "isotope": "63Cu", "quadrupole_coupling_size_MHz": 2.88, "highest_NQR_line_MHz": 1.52}, "Cu3": {"Vzz_1e21_V_per_m2": 1.62, "asymmetry": 0.01, "Vzz_axis": "along b (towards a neighbouring Cu)", "isotope": "63Cu", "quadrupole_coupling_size_MHz": 8.62, "highest_NQR_line_MHz": 4.31}, "Zn1": {"Vzz_1e21_V_per_m2": -3.25, "asymmetry": 0.97, "isotope": "67Zn", "quadrupole_coupling_size_MHz": 9.59, "highest_NQR_line_MHz": 2.55}, "Zn2": {"Vzz_1e21_V_per_m2": -3.78, "asymmetry": 0.3, "isotope": "67Zn", "quadrupole_coupling_size_MHz": 11.1, "highest_NQR_line_MHz": 3.29}}}, "ground_state": {"method": "r²SCAN", "program": "dft", "energy_above_hull_meV_per_atom": 33, "magnetic_order": "none"}, "notes_on_the_results": {"notes": ["By Löwdin's projections, Cu1's d orbitals hold 9.80 electrons, and dxy + dx²−y² − (dxz + dyz)/2 − dz² is +0.03, with z along the axis of Vzz; Cu2's d orbitals hold 9.83 electrons, and dxy + dx²−y² − (dxz + dyz)/2 − dz² is 0.00, with z along the axis of Vzz; Cu3's d orbitals hold 9.82 electrons, and dxy + dx²−y² − (dxz + dyz)/2 − dz² is 0.00, with z along the axis of Vzz. These counts move charge from anions to cations, so they compare only between sites with like neighbours, and to about 0.03 electron. A positive imbalance makes Vzz more positive, but uneven p orbitals, which aren't counted, often outweigh it.", "At Ru, Zn1 and Zn2, a coarser mesh of k-points may change the gradient by up to a quarter, or by 0.04 × 10²¹ V/m² where it is small.", "Where the asymmetry is near 1, Vzz's sign and axis say little."]}, "run_times": {"this_property": ["r²SCAN single point with electric field gradients (12 atoms, 1,296 k-points): 23 s on 16 vCPUs (AMD EPYC).", "r²SCAN single point with electric field gradients (12 atoms, 576 k-points): 43 s on 4 vCPUs (AMD EPYC).", "r²SCAN single point (12 atoms, 576 k-points): 54 s on 4 vCPUs (AMD EPYC).", "Together these used 13 vCPU-minutes."]}}